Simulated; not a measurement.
{"material": "amorphous SiO₂/largely crystalline HfO₂ with an oxide layer of 75% Be and 25% Sc", "family": "dipole layers between amorphous silica and largely crystalline hafnia", "design": {"dopant": "Sc", "codopant": "Be", "share": 75}, "added_cations_1e14_per_cm2": {"Be": 5.44, "Sc": 1.81}, "method": "Learned potentials made this structure. NEP89 quenched the two films, and PET-MAD relaxed them, and then, with every mass set to 25 u, melted the middle of the stack at 5000 K, held it at 3200 K for 4.5 ps, cooled it to 1400 K in 9 ps and then to 100 K, and relaxed it. r²SCAN at 500 eV (PAW, Γ point, dipole correction) then relaxed it for up to 12 steps, towards 0.12 eV/Å. Atoms tagged 0 stayed where the potentials put them, and those tagged 2 moved as one body. The undoped stacks' and crystalline oxides' values were calculated beforehand in the DFT code, with the same PAW files. A threshold shift is the vacuum step of a blank, which is the same stack with a layer of HfO₂, less this stack's.", "check_against_measurements": "This method missed its check: for six elements, differences between mean shifts were 0.32 V off, where 0.25 was allowed and predicting no change gives 0.44. That supports a large change's direction, and not its size. The other quantities are unchecked. No measured shift was compared for Be. Measured with Sc alone, in other stacks: −0.05 V for a whole film of its oxide, with fixed charge taken out (Adachi et al., ECS Transactions 11(4), 157, 2007).", "limits": "There is no silicon channel, gate metal or fixed charge, and the layer was put at the interface by hand. The potentials have no explicit long-range electrostatics. PET-MAD's energies favour large dipoles more than r²SCAN's do, so it probably exaggerates differences between layers. The slab's free faces can set its gap. The melt's height is fixed by an assumed volume for each oxide, which the added thickness mostly repeats.", "note": "This is one small glass. Its step scatters from glass to glass by 0.6 to 1.2 V, depending on the layer, so only the mean of many is a prediction. A state's shares are as the DFT code divides it among the atoms, and another division would give other shares.", "zero_of_the_shifts": "The blank only adds HfO₂ to HfO₂, which should shift nothing, yet its vacuum step lies 0.26 ± 0.05 V from that of the stack with no layer, for an unknown cause. So the zero of these shifts is unsure by about that much, and those from the blank were mostly more negative than the measured ones.", "threshold_shift_of_all_cells_V": {"mean": 0.051, "standard_error": 0.065, "cells": 128, "mean_from_the_stack_with_no_layer": 0.316}, "r2SCAN": {"vacuum_step_hafnia_less_silica_eV": -1.561, "slab_gap_eV": 4.025, "highest_filled_state_shares": {"O": 0.94, "Si": 0.01, "Hf": 0.02, "Be": 0.03, "Sc": 0.0}, "lowest_empty_state_shares": {"O": 0.39, "Si": 0.0, "Hf": 0.61, "Be": 0.0, "Sc": 0.0}, "threshold_shift_V": 0.764, "largest_force_left_eV_per_angstrom": 0.099, "dopants": {"Be": {"effective_coordination_number": 3.29, "oxygen_bond_angstrom": 1.579, "share_of_its_oxygens_on_Si": 0.5, "share_of_its_oxygens_on_Hf": 0.5}, "Sc": {"effective_coordination_number": 3.94, "oxygen_bond_angstrom": 2.018, "share_of_its_oxygens_on_Si": 0.33, "share_of_its_oxygens_on_Hf": 0.67}}, "Si_O_Si_bridges": 45, "oxygens_on_one_Si": 7, "O_O_bonds": 0}, "structure_from_the_learned_potentials": {"cell_angstrom": [10.5, 10.5, 28.0], "elements": "O Si O O Si O O O Si O O O Si Si O O Si O O Si Si Si O O O O O O O Si Si O O Si O Si Si O Si O O O O O O O Si O O Si O Si O Si O Si O O O Si O O O Si O O Si Si O O O O O O Hf O O Hf O Hf O Hf O O Hf O O O O O O Hf O O Hf Hf O O Hf O Hf O O O O O O Hf Hf Hf O Hf O Hf Hf O Hf O O O O Hf O O O Hf Hf O O Hf O O O Hf O O Hf O O O Hf O O O O O O Be O Be O O Be Sc Sc Be Be O O O Be", "tags": "11101001111001111000000001101101110011010000100011111010011010010000101122212222121121212211212111112211211111222112112211221221122212111222122111111111111111111", "positions_angstrom": [[9.126, 9.871, 10.59], [8.051, 9.342, 11.75], [6.002, 6.198, 9.267], [5.727, 4.44, 7.512], [3.88, 7.909, 14.774], [9.86, 3.636, 6.113], [4.069, 10.345, 7.851], [9.311, 4.702, 13.348], [0.766, 1.909, 12.021], [6.764, 3.788, 9.803], [3.327, 1.285, 15.12], [3.89, 1.062, 5.509], [5.192, 7.603, 6.297], [6.166, 1.118, 11.165], [0.796, 5.028, 10.424], [3.139, 5.874, 9.375], [1.523, 6.162, 9.528], [2.062, 2.992, 5.862], [9.553, 6.292, 6.271], [6.739, 4.906, 8.67], [4.602, 10.347, 6.306], [10.162, 10.208, 6.739], [0.714, 2.523, 8.049], [4.682, 3.587, 5.425], [3.867, 2.398, 7.767], [4.77, 7.96, 13.371], [2.306, 1.518, 12.532], [0.279, 1.008, 5.941], [8.849, 2.192, 9.273], [8.554, 8.702, 9.551], [3.622, 2.554, 6.148], [1.138, 7.582, 10.259], [4.841, 1.496, 12.031], [3.928, 8.146, 11.962], [6.201, 0.14, 6.474], [4.479, 6.776, 9.14], [1.086, 7.69, 11.895], [0.63, 1.624, 10.459], [4.22, 1.172, 8.793], [3.167, 1.109, 10.027], [7.399, 4.626, 5.537], [4.439, 8.884, 5.599], [8.222, 4.952, 7.984], [5.248, 6.187, 5.502], [5.678, 1.195, 9.588], [1.017, 6.368, 7.978], [5.783, 4.693, 5.92], [9.318, 7.638, 8.606], [0.141, 6.387, 12.426], [10.3, 4.808, 11.816], [3.52, 9.713, 11.826], [3.452, 0.773, 11.593], [10.086, 1.162, 12.813], [8.778, 4.847, 6.437], [6.647, 10.16, 11.646], [7.301, 9.563, 6.976], [8.658, 9.953, 6.198], [0.69, 3.487, 12.455], [0.607, 9.071, 12.455], [10.303, 7.266, 7.362], [7.426, 2.114, 11.538], [10.142, 0.188, 8.293], [4.367, 7.405, 7.667], [8.079, 3.078, 10.373], [7.586, 9.566, 8.579], [0.325, 8.695, 6.708], [10.347, 1.604, 9.06], [0.586, 2.57, 6.433], [9.045, 4.172, 10.976], [6.732, 8.081, 6.574], [7.823, 7.955, 10.854], [4.502, 7.759, 10.483], [8.834, 9.35, 20.561], [5.335, 6.627, 20.76], [1.836, 8.102, 22.146], [7.167, 5.285, 18.935], [3.577, 1.706, 22.57], [0.082, 0.265, 21.04], [5.328, 4.098, 20.563], [0.082, 5.514, 21.047], [2.551, 3.701, 14.381], [5.337, 8.101, 22.15], [3.579, 5.287, 18.94], [0.076, 2.583, 15.036], [7.083, 0.263, 21.047], [5.423, 0.183, 16.93], [7.081, 1.703, 22.575], [7.036, 2.804, 18.566], [0.085, 9.397, 22.513], [1.833, 6.627, 20.758], [6.876, 8.052, 18.381], [8.753, 3.948, 18.464], [1.832, 1.378, 20.754], [1.829, 10.314, 16.75], [8.829, 2.85, 22.151], [1.93, 9.216, 18.434], [3.537, 0.059, 18.818], [2.629, 8.866, 14.602], [7.078, 1.471, 17.0], [3.688, 8.032, 18.699], [1.829, 2.849, 22.147], [7.088, 9.397, 22.523], [7.746, 2.043, 15.218], [9.249, 2.202, 17.608], [3.584, 6.957, 22.57], [8.643, 10.305, 16.706], [3.702, 2.793, 18.622], [5.373, 3.98, 18.374], [0.076, 1.175, 16.469], [3.554, 6.573, 17.261], [0.081, 1.702, 22.571], [3.583, 5.514, 21.045], [8.834, 6.628, 20.759], [3.696, 1.39, 17.016], [1.997, 3.87, 18.472], [8.832, 1.38, 20.758], [0.127, 6.2, 16.659], [3.358, 6.371, 15.129], [3.587, 9.399, 22.521], [0.086, 6.955, 22.574], [5.334, 2.682, 16.76], [8.681, 9.274, 18.457], [5.34, 9.348, 20.565], [5.333, 1.376, 20.761], [0.124, 4.945, 18.757], [8.836, 8.101, 22.148], [7.082, 5.513, 21.048], [9.26, 7.598, 17.521], [1.542, 7.518, 17.389], [3.582, 0.264, 21.044], [7.072, 4.145, 22.524], [1.839, 9.348, 20.56], [0.066, 10.136, 18.832], [5.329, 2.851, 22.149], [7.08, 0.058, 18.906], [9.93, 7.154, 15.009], [5.284, 9.28, 18.351], [8.823, 4.1, 20.566], [7.087, 6.953, 22.575], [1.829, 4.098, 20.564], [7.256, 6.555, 17.066], [0.075, 4.145, 22.52], [3.578, 4.148, 22.521], [5.405, 5.59, 17.072], [7.237, 7.672, 15.514], [2.12, 5.048, 16.844], [8.771, 5.118, 16.796], [10.143, 5.962, 13.982], [2.606, 7.259, 12.28], [10.263, 10.067, 13.288], [0.156, 10.144, 14.903], [8.645, 9.411, 13.242], [1.643, 9.724, 15.271], [8.92, 2.71, 13.866], [8.789, 8.761, 15.18], [2.41, 5.096, 15.098], [0.982, 3.72, 14.38], [1.559, 2.245, 17.401], [4.546, 8.171, 16.29], [0.776, 5.222, 14.862], [2.966, 2.296, 14.143]]}, "structure_after_r2SCAN": {"cell_angstrom": [10.5, 10.5, 28.0], "elements": "O Si O O Si O O O Si O O O Si Si O O Si O O Si Si Si O O O O O O O Si Si O O Si O Si Si O Si O O O O O O O Si O O Si O Si O Si O Si O O O Si O O O Si O O Si Si O O O O O O Hf O O Hf O Hf O Hf O O Hf O O O O O O Hf O O Hf Hf O O Hf O Hf O O O O O O Hf Hf Hf O Hf O Hf Hf O Hf O O O O Hf O O O Hf Hf O O Hf O O O Hf O O Hf O O O Hf O O O O O O Be O Be O O Be Sc Sc Be Be O O O Be", "tags": "11101001111001111000000001101101110011010000100011111010011010010000101122212222121121212211212111112211211111222112112211221221122212111222122111111111111111111", "positions_angstrom": [[9.14, 9.875, 10.567], [8.082, 9.342, 11.733], [6.005, 6.199, 9.261], [5.727, 4.44, 7.512], [4.053, 7.809, 14.681], [9.86, 3.636, 6.113], [4.069, 10.345, 7.851], [9.408, 4.722, 13.311], [0.812, 1.886, 11.984], [6.777, 3.804, 9.817], [3.454, 1.196, 15.008], [3.89, 1.062, 5.509], [5.192, 7.603, 6.297], [6.186, 1.112, 11.156], [0.818, 5.006, 10.382], [3.164, 5.846, 9.37], [1.553, 6.146, 9.502], [2.062, 2.992, 5.862], [9.553, 6.292, 6.271], [6.739, 4.906, 8.67], [4.602, 10.347, 6.306], [10.162, 10.208, 6.739], [0.714, 2.523, 8.049], [4.682, 3.587, 5.425], [3.867, 2.398, 7.767], [4.912, 7.885, 13.266], [2.335, 1.469, 12.509], [0.279, 1.008, 5.941], [8.848, 2.185, 9.264], [8.553, 8.7, 9.544], [3.622, 2.554, 6.148], [1.198, 7.576, 10.213], [4.861, 1.497, 12.025], [3.996, 8.129, 11.924], [6.201, 0.14, 6.474], [4.479, 6.776, 9.14], [1.165, 7.684, 11.84], [0.665, 1.609, 10.432], [4.22, 1.172, 8.793], [3.175, 1.083, 10.024], [7.399, 4.626, 5.537], [4.439, 8.884, 5.599], [8.222, 4.952, 7.984], [5.248, 6.187, 5.502], [5.682, 1.194, 9.585], [1.017, 6.368, 7.978], [5.783, 4.693, 5.92], [9.318, 7.638, 8.606], [0.219, 6.389, 12.364], [10.348, 4.803, 11.781], [3.594, 9.696, 11.838], [3.49, 0.744, 11.576], [10.123, 1.142, 12.759], [8.778, 4.847, 6.437], [6.679, 10.166, 11.661], [7.301, 9.563, 6.976], [8.658, 9.953, 6.198], [0.753, 3.464, 12.419], [0.697, 9.081, 12.364], [10.303, 7.266, 7.362], [7.44, 2.109, 11.523], [10.142, 0.188, 8.293], [4.367, 7.405, 7.667], [8.089, 3.076, 10.366], [7.586, 9.566, 8.579], [0.325, 8.695, 6.708], [10.347, 1.604, 9.06], [0.586, 2.57, 6.433], [9.088, 4.135, 10.974], [6.732, 8.081, 6.574], [7.835, 7.955, 10.851], [4.525, 7.797, 10.427], [9.049, 9.172, 20.422], [5.55, 6.449, 20.621], [2.051, 7.924, 22.007], [7.381, 5.134, 18.795], [3.792, 1.528, 22.43], [0.296, 0.087, 20.9], [5.543, 3.92, 20.424], [0.297, 5.336, 20.907], [2.73, 3.633, 14.229], [5.552, 7.923, 22.011], [3.786, 5.135, 18.802], [0.261, 2.539, 14.942], [7.298, 0.085, 20.908], [5.62, 0.043, 16.786], [7.296, 1.525, 22.436], [7.238, 2.665, 18.434], [0.3, 9.219, 22.374], [2.048, 6.449, 20.619], [7.078, 7.912, 18.231], [8.961, 3.807, 18.327], [2.046, 1.2, 20.615], [2.001, 10.182, 16.63], [9.044, 2.672, 22.012], [2.136, 9.077, 18.301], [3.746, -0.09, 18.675], [2.795, 8.754, 14.521], [7.281, 1.317, 16.897], [3.899, 7.882, 18.577], [2.044, 2.671, 22.008], [7.303, 9.219, 22.384], [7.948, 1.93, 15.135], [9.444, 2.054, 17.499], [3.799, 6.779, 22.43], [8.827, 10.161, 16.589], [3.907, 2.65, 18.48], [5.577, 3.832, 18.23], [0.276, 1.086, 16.339], [3.764, 6.431, 17.143], [0.296, 1.524, 22.432], [3.798, 5.336, 20.906], [9.049, 6.45, 20.62], [3.901, 1.256, 16.89], [2.204, 3.735, 18.334], [9.047, 1.202, 20.618], [0.334, 6.078, 16.558], [3.558, 6.262, 15.011], [3.802, 9.221, 22.382], [0.301, 6.777, 22.435], [5.537, 2.543, 16.624], [8.887, 9.126, 18.332], [5.555, 9.17, 20.426], [5.548, 1.198, 20.622], [0.335, 4.803, 18.625], [9.051, 7.923, 22.008], [7.297, 5.335, 20.909], [9.456, 7.437, 17.434], [1.747, 7.372, 17.292], [3.797, 0.086, 20.905], [7.287, 3.967, 22.385], [2.054, 9.17, 20.421], [0.272, 9.983, 18.715], [5.544, 2.673, 22.01], [7.282, -0.095, 18.772], [10.155, 7.105, 14.948], [5.484, 9.126, 18.201], [9.038, 3.922, 20.427], [7.301, 6.775, 22.436], [2.044, 3.92, 20.425], [7.466, 6.403, 16.935], [0.289, 3.967, 22.381], [3.793, 3.97, 22.382], [5.612, 5.454, 16.941], [7.436, 7.52, 15.388], [2.332, 4.904, 16.705], [8.986, 4.968, 16.653], [10.31, 5.935, 13.912], [2.678, 7.236, 12.229], [10.347, 10.051, 13.211], [0.332, 10.098, 14.781], [8.736, 9.395, 13.196], [1.805, 9.631, 15.149], [9.062, 2.717, 13.818], [8.954, 8.658, 15.084], [2.596, 5.006, 14.968], [1.159, 3.659, 14.248], [1.755, 2.113, 17.286], [4.745, 8.057, 16.182], [0.965, 5.159, 14.736], [3.098, 2.214, 14.031]]}, "run_times": ["melt and quench of 2 cells with the learned potential PET-MAD, 64 runs (161 atoms): 1,920 to 4,810 s each on 4 vCPUs (AMD EPYC, Intel Xeon).", "r²SCAN relaxation, 128 runs (161 atoms): 111 to 1,269 s each on 16 vCPUs (AMD EPYC, Intel Xeon).", "HSE06 single point, 4 runs (161 atoms): 605 to 812 s each on 16 vCPUs (AMD EPYC, Intel Xeon)."]}